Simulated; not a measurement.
{"formula": "K2CuP", "space_group": "Cmcm", "property": "spin–orbit splittings at the band edges", "method": {"name": "r²SCAN with spin–orbit coupling", "program": "dft", "known_error": "In our tests on 11 semiconductors with no atom heavier than tellurium, r²SCAN's split-off energies were typically 5% under the measured ones (in Carrier and Wei, arXiv:cond-mat/0403409), while its gaps are usually too narrow, and its spin splittings have had only one test against measurement (Sakano et al., arXiv:1205.3005)."}, "notes": ["The bands, and so the gap, were made self-consistent with spin–orbit coupling, with no atom moved.", "The crystal has an inversion, which with time reversal keeps every level twofold, so no band's spins are split.", "Coordinates of k are in the reciprocal axes of the conventional cell.", "The remaining notes are on the crystal's structure and ground state.", "The gap in r²SCAN+rVV10 is typically 20 to 30% too narrow, by our tests."], "structure": {"cell": {"a": 9.767, "b": 7.371, "c": 5.651}, "sites": [["K", "8g", 0.1684, 0.3571, 0.25], ["Cu", "4a", 0, 0, 0], ["P", "4c", 0, 0.7668, 0.25]], "relaxed_in": "r²SCAN+rVV10", "starting_structure": "a calculated one from the Materials Project"}, "values": {"r²SCAN_gap_without_the_coupling_eV": 1.31, "r²SCAN_gap_with_the_coupling_eV": 1.31, "valence_top_at": "zone-boundary point k = (1, 0, 0)", "conduction_bottom_at": "Γ", "valence_spin_splitting_meV": 0, "valence_spin_splitting_coefficient_α_eV_Å": 0, "conduction_spin_splitting_meV": 0, "conduction_spin_splitting_coefficient_α_eV_Å": 0}, "ground_state": {"method": "r²SCAN+rVV10", "program": "dft", "energy_above_hull_meV_per_atom": 0, "magnetic_order": "none"}, "notes_on_the_results": {"notes": ["Without the coupling, neither edge is a threefold level that lies clear of the other bands, so no split-off energy is given."]}, "run_times": {"this_property": ["r²SCAN single point, 2 runs (8 atoms): 8 s (48 k-points) and 11 s (192 k-points) on 4 vCPUs (AMD EPYC).", "r²SCAN single point with band energies, 2 runs (8 atoms, 48 k-points): 8 s (bands at 8 k-points) and 15 s (bands at 70 k-points) on 4 vCPUs (AMD EPYC).", "r²SCAN+SOC single point with band energies (8 atoms, 48 k-points, with a search for the band edges over many further k-points): 9 s on 16 vCPUs (AMD EPYC).", "Together these used 5.2 vCPU-minutes."]}}